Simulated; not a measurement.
{"formula": "C20H28NiS6", "space_group": "P-1", "property": "orbital make-up of the electronic states", "method": {"name": "r²SCAN+rVV10, with Löwdin's projections of the states", "program": "our DFT code", "known_error": "In our tests on 61 crystals, our DFT code and VASP agreed within 0.05 eV on a centre and 1 point on a share nine times in ten, but another choice of orbitals often changes a share by 10 to 60% of itself, and typically moves a centre by 0.1 eV, or by 0.3 for an early metal's d and 0.7 for a metal's p."}, "notes": ["Our DFT code projects the states on free atoms' orbitals, made orthogonal by Löwdin's method, and our own script averages over energy, so counts and shares are approximate.", "A shell's centre is the mean energy of the middle 80% of its filled states, over all its element's atoms, and its marks are the means around their 10% and 90% points. Its count includes its share of the bonds, so a formally empty shell has one too.", "Energies are from the valence-band top, and states are counted down to −12 eV, or −17 for C 2p and S 3p. A shell may have gaps between its marks, so its centre is a mean and needn't be a level. Weight in a distant band can pull a mark far out, and the centre too.", "The shares of the highest filled and the lowest empty state are means over any states that are degenerate with them. Those within 0.3 eV can differ, since a flatter band nearby can outweigh that state.", "The rest of the states lies in shells that aren't named, such as most elements' outer s, or in no orbital, as between the atoms. Most metals' empty p shells aren't projected on, so their neighbours' counts and shares take in part of that weight."], "caution": "The crystal's structure or ground state is in some doubt; see the notes after the results.", "values": {"filled_shells": {"Ni 3d": {"electrons_per_atom": 8.6, "centre_eV": -1.8, "lower_mark_eV": -4.0, "upper_mark_eV": -0.5}, "C 2p": {"electrons_per_atom": 3.2, "centre_eV": null, "lower_mark_eV": null, "upper_mark_eV": -2.6}, "H 1s": {"electrons_per_atom": 0.7, "centre_eV": -5.15, "lower_mark_eV": -9.0, "upper_mark_eV": -3.3}, "S 3p": {"electrons_per_atom": 4.1, "centre_eV": -3.52, "lower_mark_eV": -7.8, "upper_mark_eV": -0.9}}, "shares_within_0.3_eV_of_the_valence_band_top_percent": {"S 3p": 39, "C 2p": 37, "Ni 3d": 21, "H 1s": 1, "the rest": 3}, "shares_within_0.3_eV_of_the_conduction_band_bottom_percent": {"S 3p": 52, "C 2p": 31, "Ni 3d": 14, "H 1s": 1, "the rest": 2}, "shares_of_the_highest_filled_state_percent": {"C 2p": 61, "S 3p": 34, "H 1s": 1, "the rest": 4}, "shares_of_the_lowest_empty_state_percent": {"S 3p": 54, "C 2p": 25, "Ni 3d": 19, "the rest": 2}}, "structure": {"cell": {"a": 5.555, "b": 8.234, "c": 12.189, "alpha": 96.82, "beta": 98.5, "gamma": 100.03}, "sites": [["Ni", "1a", 0, 0, 0], ["C", "2i", 0.0356, 0.5103, 0.2852], ["C", "2i", 0.0651, 0.3445, 0.6588], ["C", "2i", 0.1759, 0.6165, 0.7838], ["C", "2i", 0.2324, 0.576, 0.2178], ["C", "2i", 0.2851, 0.953, 0.6225], ["C", "2i", 0.3112, 0.7721, 0.6284], ["C", "2i", 0.3395, 0.7355, 0.7474], ["C", "2i", 0.4631, 0.1832, 0.1639], ["C", "2i", 0.4786, 0.272, 0.4304], ["C", "2i", 0.488, 0.2385, 0.0606], ["H", "2i", 0.0875, 0.7509, 0.3896], ["H", "2i", 0.1223, 0.449, 0.3511], ["H", "2i", 0.1652, 0.2869, 0.7226], ["H", "2i", 0.1309, 0.9825, 0.662], ["H", "2i", 0.1579, 0.6488, 0.1562], ["H", "2i", 0.1387, 0.6922, 0.5826], ["H", "2i", 0.1917, 0.3865, 0.6027], ["H", "2i", 0.2519, 0.9743, 0.5351], ["H", "2i", 0.3021, 0.4752, 0.1741], ["H", "2i", 0.3, 0.1935, 0.3909], ["H", "2i", 0.3889, 0.6591, 0.2734], ["H", "2i", 0.4537, 0.0397, 0.6655], ["H", "2i", 0.4645, 0.4019, 0.4272], ["H", "2i", 0.4875, 0.7461, 0.4817], ["S", "2i", 0.201, 0.0408, 0.1677], ["S", "2i", 0.2519, 0.6076, 0.9267], ["S", "2i", 0.2775, 0.164, 0.9426]], "relaxed_in": "r²SCAN+rVV10", "starting_structure": "a measured one from the Crystallography Open Database"}, "ground_state": {"method": "r²SCAN+rVV10", "program": "our DFT code", "energy_above_hull_meV_per_atom": 93, "magnetic_order": "none"}, "notes_on_the_results": {"notes": ["Part of C 2p lies far down, among the s bands, which pull its lower mark down to −11.9 eV, and can pull its centre too, which comes out at −5.73 eV, so neither is given as a value.", "The remaining notes are on the crystal's structure and ground state.", "In our tests on crystals of molecules, so narrow a gap in r²SCAN+rVV10 was typically 40 to 50% narrower than HSE06's."]}, "run_times": {"this_property": ["Our DFT code, r²SCAN+rVV10 single point with density of states (55 atoms, 72 k-points, 385-point k-mesh for the density of states): 1.7 min on 16 vCPUs (AMD EPYC)."]}}